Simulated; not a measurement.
{"formula": "NbCoSb", "space_group": "F-43m", "property": "surface energy and work function", "of": {"face": "(1 1 1)", "terminations": ["Sb, with Co at 0.86 Å beneath it as cut", "Nb, with Co at 0.86 Å beneath it as cut"]}, "method": {"name": "r²SCAN on a slab", "program": "dft", "known_error": "In our r²SCAN tests on four faces of Fe and Ni, work functions were 0.25 to 1.0 eV too low, and Fe's mean surface energy matched measurement; other magnets' are untested."}, "notes": ["Those differ slightly, which adds to the error of any difference between the runs, and can by itself fail a check.", "The slab was started in the crystal's magnetic order, and no other was tried at the face.", "The surface stress is rough: in our test on one face of a metal, it went from 0.8 to 1.9 N/m with the mesh and the thickness.", "The moments are sizes, for each element's outermost atoms, however deep those lie. Each is within a sphere whose radius is about 0.4 of its atom's shortest bond, so a change in that bond at the face changes the value by that alone.", "The cut breaks 19.6 Nb–Sb (2.97 Å), 6.5 Co–Sb (2.58 Å) and 6.5 Nb–Co (2.58 Å) bonds per nm², for the two new faces together.", "The slab's two sides differ, so its energy and stress are their means, and any pair of numbers is in the order of the terminations.", "The slab is bare and stoichiometric. A learned potential (PET-OMat) chose its cut and starting positions, from which r²SCAN relaxed it, with its middle held. A reconstruction may have been missed, and no other thickness was tried.", "The values leave out spin–orbit coupling.", "The remaining notes are on the crystal's structure and ground state.", "r²SCAN puts the magnetic metals Cr, Fe and Co too low in energy beside many of their compounds, so one that has been made can seem unstable, most of all where that element is among its competing phases.", "r²SCAN can give a metal moments that are too large, or that the real one lacks, and can choose the wrong order."], "values": {"mean_surface_energy_J_per_m2": 1.18, "work_function_eV": [4.95, 4.15], "mean_tensile_surface_stress_averaged_over_directions_N_per_m": 3.2, "outer_atoms_move_out_from_slab_middle_A": [{"Sb": 0.1}, {"Nb": -0.11}], "moment_within_spheres_of_topmost_atoms_μB": [{"Co": 0.0}, {"Co": 0.19}], "their_moment_within_spheres_in_the_crystal_μB": [{"Co": 0.62}, {"Co": 0.62}]}, "structure": {"cell": {"a": 5.947}, "sites": [["Nb", "4a", 0, 0, 0], ["Co", "4c", 0.25, 0.25, 0.25], ["Sb", "4b", 0.5, 0.5, 0.5]], "relaxed_in": "r²SCAN", "starting_structure": "a calculated one from the Materials Project", "slab": {"atoms": 12, "thickness_A": 13.7, "surface_cell": {"a": 4.21, "b": 4.21, "gamma": 120.0}}}, "ground_state": {"method": "r²SCAN", "program": "dft", "energy_above_hull_meV_per_atom": 159, "magnetic_order": "ferromagnetic"}, "run_times": {"this_property": ["The learned potential PET-OMat, first guess at the structure, which DFT may not use (3 atoms): 7 s on 4 vCPUs (AMD EPYC).", "The learned potential PET-OMat, screening and relaxations of candidate slabs, 3 runs (at most 96 atoms): from 20 s (1 face) to 59 s (7 faces) on 16 vCPUs, summing to 1.9 min.", "r²SCAN relaxation in a fixed cell, 2 runs (15 atoms, 63 k-points, spin-polarised, cell with vacuum, 5 steps): 2.5 to 3.6 min each on 4 vCPUs (Intel Xeon).", "r²SCAN relaxation in a fixed cell (24 atoms, 49 k-points, spin-polarised, cell with vacuum, 7 steps): 1.7 min on 16 vCPUs (AMD EPYC).", "r²SCAN single point, 3 runs: from 57 s (12 atoms, 169 k-points, spin-polarised, cell with vacuum) to 98 s (15 atoms, 130 k-points, cell with vacuum) on 4 vCPUs, summing to 4.1 min.", "r²SCAN single point, 3 runs (spin-polarised): from 56 s (6 atoms, 2,200 k-points) to 2.4 min (24 atoms, 100 k-points, cell with vacuum) on 16 vCPUs (AMD EPYC), summing to 4.8 min.", "r²SCAN single point (3 atoms, 4,030 k-points, spin-polarised): 14 min on 4 vCPUs (Intel Xeon 6975P-C).", "r²SCAN relaxation in a fixed cell (12 atoms, 81 k-points, spin-polarised, cell with vacuum, 5 steps): 6.0 min on 4 vCPUs (Intel Xeon 6975P-C).", "r²SCAN relaxation in a fixed cell (24 atoms, 49 k-points, spin-polarised, cell with vacuum, 6 steps): 23 min on 16 vCPUs (AMD EPYC).", "Together these used 10 vCPU-hours.", "These runs were for 4 cuts of its faces together."]}}